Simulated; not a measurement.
{"property": "capture of carriers at a defect's level", "host": "bulk 2H-WSe₂", "formula": "WSe2", "space_group": "P6_3/mmc", "defect": "a vacancy of Se", "symbol": "v_Se", "level": "(0/-1)", "series": ["Capture at the levels of v_Se in bulk 2H-WSe₂", "Capture at the (0/-1) level of v_Se in bulk 2H-WSe₂, alone and with a neighbouring defect", "Capture at the (0/-1) level of defects on a site of Se in bulk 2H-WSe₂", "Capture at the (0/-1) level of a vacancy on an anion's site, in several hosts"], "method": "Every value is calculated by DFT, and not measured, in our plane-wave PAW DFT code. Each is under its method's name: the screened hybrid HSE06; DD-r²SCAN, which is r²SCAN with a share of 1/ε∞ = 0.084 of unscreened exact exchange; the middle-range hybrid HISS; or plain r²SCAN, whose gap is too narrow. The cell has 120 sites, on the measured lattice (Schutte et al., Journal of Solid State Chemistry, 1987, doi:10.1016/0022-4596(87)90057-0), with one mean-value k-point and smooth cutoffs centred on 330 eV (HSE06, DD-r²SCAN, HISS and r²SCAN). The defect's runs and the band edges take large frozen cores for Se. Each charge's start came from a search of many sites, shapes and spins in r²SCAN and HSE06, on an earlier build. HSE06 relaxed those starts. To find two states that a downhill path joins, one charge's structure is then given the other charge and relaxed. Each method relaxed both states at those spins, and followed each along the line through the minima, with closed shells kept unpolarised. Lower electronic states were searched for at both minima's structures, and not at the other points. The points take a looser SCF tolerance than the default, which moved a test's energy by under 0.2 meV. Where the carrier leaves its orbital on the defect, the difference of the two curves is extended as a straight line. Levels have Kumagai and Oba's correction (Phys. Rev. B 89, 195205), and count from that method's own band edges. The ions beyond the cell are added, as a second vibration that a point charge displaces, to the relaxation energies, Huang–Rhys factors, light, barriers and cross-sections. Cross-sections follow Alkauskas, Yan and Van de Walle (Phys. Rev. B 90, 075202), on each method's anharmonic curves. All take HSE06's electron–phonon coupling with the bands within 26 meV of the edge, uncorrected for the cell's charge, and a point charge's Sommerfeld factor at HSE06's harmonic mean mass. That analysis is by our own code. There is no spin–orbit coupling, dispersion term, vibrational entropy or narrowing of the gap by vibrations.", "lab_check": {"result": "This kind missed most of the marks that were set before it was compared with measurements. Only its levels passed. The figures are HSE06's, mostly for Si, Ge and GaN, and no gate oxide or silicon nitride was checked.", "levels": "Passed in HSE06 and DD-r²SCAN, and missed in the other two. 55 of 57 were found, and missed by 0.13 eV on average (10% of the gap), and by up to 0.67. DD-r²SCAN's missed by 0.13, HISS's by 0.18 and r²SCAN's by 0.28. Differences within a host missed by 0.14 eV, which is 90% of their mean size, though those over 0.2 eV had the right sign in 93% of pairs. The only three in oxides (Ga₂O₃ and ZnO) were all about 0.4 eV too shallow (34 to 71% of their depth). HSE06's gaps of GaN and AlN are 8% too narrow, and the other hybrids' 5 to 16% too wide. Oxides' gaps may be further off.", "relaxation_energies": "Missed. 20 were too large by 0.17 eV on average (53% of the measured mean), as an offset and not a factor, and the other hybrids' were larger still. In GaN about 0.07 eV of that comes from how the measured ones are defined. Changes within a host were good to 28%, and those over 0.1 eV had the right sign in 96% of pairs. Ten phonon energies were 37% too low, largely as they leave out the ions beyond the cell.", "light": "Missed. All 16 energies were too low, by 0.45 eV on average (17%; DD-r²SCAN's missed by 12% and HISS's by 11%) and by up to 1.3 in ZnO, though changes over 0.2 eV within a host all had the right sign. Ten widths in GaN were within 11% on average, but their order was unreliable.", "cross_sections": "Missed badly. 30 of 44 got a value. The 16 that release under three times their relaxation energy were off by a median factor of 10, and by up to 10⁵. The other 14 were off by a median factor of about 6,000, and by up to 10¹⁰ or more, nearly all too low, as were all 7 at attractive centres.", "barriers": "Missed. The cross-sections' own had a value for only 11, which missed by 0.02 eV on average, or as much as their size. Of the 16 classical barriers on the curves, 8 were under 0.1 eV, and the rest were 0.12 to 2.3 eV. So a high barrier or a small cross-section here doesn't show that the real capture is slow."}, "known_error": "A random sample, of 69 levels of 25 defects, was repeated in HSE06 in a cell about twice as large, at one k-point. In gaps over 2 eV the levels moved by 0.3% of the gap on average, the relaxation energies by 1.5% of their mean and the barriers by 5% of theirs. In narrower gaps those were 1.3%, 7% and 27%, the last mostly in a few cases. Cross-sections typically moved under twofold, but at worst by over 10⁵ (in Ge). By the later, fuller set of those repeats, about one in nine distances between the minima, and one in seven Huang–Rhys factors, moved by 10% or more. Searching 26 crossings in all coordinates changed their barriers by about 20% of their mean, and lowered 5 by over 0.1 eV. In a small cell, VASP's HSE06 repeated 172 sums of the two relaxation energies to 0.3% of their mean in the wider gaps, and to 0.5% in the narrower. In one more it ended in another electronic state, and was 55% higher. A barrier that rests on an extended curve is rough. Searching 61 defects again, with three times the random moves, found a lower state at 7 of their 183 stable charges (4%).", "definitions": "Q is the mass-weighted distance along the straight line from the higher charge's minimum (x = 0) to the lower's (x = 1). A charge's relaxation energy is its energy at the other's structure above its own minimum. Its phonon energy is from the cell's curvature along Q about that minimum, and its Huang–Rhys factor counts the phonons in its relaxation. A barrier on the curves is the least classical energy at which the two states meet, with the carrier at its band's edge. Tunnelling or a crossing off the line can make a real activation energy far lower, and a repulsive centre's field adds to it. Marcus's is (released − λ)²/4λ, for the mean relaxation energy λ, where the two are within twofold. A capture is inverted if it releases more than the final charge's relaxation energy. Light's energies are vertical ones, between the level and that band's edge. They're given where they lie in the gap and both charges keep the carrier on the defect, and don't show that it glows. A width is at half height, for a Gaussian. It takes one vibration along the line for all those in the cell, and so is narrower than they would give wherever soft and stiff ones both take part. A cross-section is for direct capture by many phonons alone, into one final structure, and is the coefficient over √(3kT/m), with the density-of-states mass. It leaves out capture through excited or hydrogen-like states, other vibrations, Auger capture and light, so a real one can be far larger. The carrier is taken to be in its band, though many oxides trap holes by themselves. A host's atom between the sites, with an empty site beside it, has sometimes just swung aside by about 1 Å, with its bonds whole. A small v is a vacancy.", "band_gap_eV": {"HSE06": 1.44, "DD-r²SCAN": 1.45, "HISS": 1.54, "r²SCAN": 1.08}, "level_above_valence_band_eV": {"HSE06": 1.13, "DD-r²SCAN": 1.13, "HISS": 1.07, "r²SCAN": 0.97}, "distance_between_the_minima_u½Å": {"HSE06": 2.26, "DD-r²SCAN": 2.24, "HISS": 2.26, "r²SCAN": 2.24}, "longest_move_of_an_atom_Å": {"HSE06": 0.09, "DD-r²SCAN": 0.09, "HISS": 0.09, "r²SCAN": 0.09}, "states": [{"charge": 0, "net_spin_μB": 0, "structure_in_HSE06": "A 3-fold site of Se is empty.", "relaxation_energy_eV": {"HSE06": 0.11, "DD-r²SCAN": 0.11, "HISS": 0.12, "r²SCAN": 0.11}, "phonon_energy_meV": {"HSE06": 14, "DD-r²SCAN": 14, "HISS": 14, "r²SCAN": 14}, "Huang_Rhys_factor": {"HSE06": 8.2, "DD-r²SCAN": 8.0, "HISS": 8.4, "r²SCAN": 8.0}}, {"charge": -1, "net_spin_μB": 1, "structure_in_HSE06": "A 3-fold site of Se is empty.", "relaxation_energy_eV": {"HSE06": 0.12, "DD-r²SCAN": 0.12, "HISS": 0.13, "r²SCAN": 0.1}, "phonon_energy_meV": {"HSE06": 14, "DD-r²SCAN": 14, "HISS": 14, "r²SCAN": 13}, "Huang_Rhys_factor": {"HSE06": 8.5, "DD-r²SCAN": 8.3, "HISS": 9.0, "r²SCAN": 7.9}}], "electron_capture": {"reaction": "v_Se(0) + e⁻ → v_Se(-1)", "centre": "neutral", "energy_released_eV": {"HSE06": 0.31, "DD-r²SCAN": 0.32, "HISS": 0.47, "r²SCAN": 0.11}, "barrier_rests_on_an_extended_curve_in": "HSE06, DD-r²SCAN, HISS and r²SCAN", "barrier_on_the_curves_eV": {"HSE06": 0.07, "DD-r²SCAN": 0.09, "HISS": 0.23, "r²SCAN": 0.0}, "Marcus's_barrier_eV": {"HSE06": 0.08, "DD-r²SCAN": 0.1, "HISS": 0.24, "r²SCAN": 0.0}, "emitted_light_eV": {"HSE06": 0.19, "DD-r²SCAN": 0.2, "HISS": 0.34}, "its_width_at_0_K_eV": {"HSE06": 0.1, "DD-r²SCAN": 0.1, "HISS": 0.1}, "absorbed_light_that_frees_the_carrier_eV": {"HSE06": 0.42, "DD-r²SCAN": 0.43, "HISS": 0.59, "r²SCAN": 0.22}, "direct_multiphonon_cross_section_at_300_K_cm²": {"HSE06": 4.9e-16, "DD-r²SCAN": 2.9e-16, "HISS": 4.2e-18, "r²SCAN": 3.1e-15}, "its_range_among_the_hybrids_in_decades": 2.1, "in_HSE06": {"coupling_eV_per_u½Å": 0.0085, "coupling_taken_at": "v_Se(-1)", "Sommerfeld_factor_at_300_K": 1.0, "coefficient_at_300_K_cm³_per_s": 8.7e-09, "cross_section_cm²": {"150 K": 1.3e-16, "450 K": 7.8e-16}, "its_activation_energy_near_300_K_eV": 0.04}}, "hole_capture": {"reaction": "v_Se(-1) + h⁺ → v_Se(0)", "centre": "attractive", "energy_released_eV": {"HSE06": 1.13, "DD-r²SCAN": 1.13, "HISS": 1.07, "r²SCAN": 0.97}, "barrier_rests_on_an_extended_curve_in": "r²SCAN", "barrier_on_the_curves_eV": {"HSE06": "over 2.5", "DD-r²SCAN": "over 2.5", "HISS": "over 2.5", "r²SCAN": "over 2.5"}, "Marcus's_barrier_eV": {"HSE06": 2.22, "DD-r²SCAN": 2.26, "HISS": 1.78, "r²SCAN": 1.72}, "emitted_light_eV": {"HSE06": 1.02, "DD-r²SCAN": 1.02, "HISS": 0.95, "r²SCAN": 0.86}, "its_width_at_0_K_eV": {"HSE06": 0.09, "DD-r²SCAN": 0.09, "HISS": 0.09, "r²SCAN": 0.09}, "absorbed_light_that_frees_the_carrier_eV": {"HSE06": 1.25, "DD-r²SCAN": 1.24, "HISS": 1.2, "r²SCAN": 1.07}, "doubts_on_the_cross_section": "In HSE06 the capture releases over three times its relaxation energy, where one vibration gives far too little, and other routes usually take over. The coupling along the line is very weak, as it is where symmetry forbids it, so other vibrations, or a band just past the edge, may carry the capture. An attractive centre often captures much faster through its hydrogen-like states.", "direct_multiphonon_cross_section_at_300_K_cm²": {"HSE06": "under 1e-24", "DD-r²SCAN": "under 1e-24", "HISS": "under 1e-24", "r²SCAN": "under 1e-24"}, "in_HSE06": {"coupling_eV_per_u½Å": 0.0002, "coupling_taken_at": "v_Se(-1)", "Sommerfeld_factor_at_300_K": 12.0}}, "agreement_between_methods": {"the_level_lies": {"in the gap's upper half": "HSE06, DD-r²SCAN, HISS and r²SCAN"}, "the_lower_barrier_on_the_curves_is": {"the electron's": "HSE06, DD-r²SCAN, HISS and r²SCAN"}, "the_electron's_capture_is": {"inverted": "HSE06, DD-r²SCAN, HISS and r²SCAN"}, "the_hole's_capture_is": {"inverted": "HSE06, DD-r²SCAN, HISS and r²SCAN"}, "range_of_λ_among_the_hybrids_as_percent_of_its_mean": 10}, "atoms_in_HSE06": {"orbital_that_takes_the_carrier": "By Löwdin's projections at x = 0.5 and one k-point, which can make like atoms differ, it has 32% on W3 (mostly d), 28% on W1 (mostly d) and 6% on W2 (mostly d), and 6% on the half of the atoms that is furthest from the defect.", "bonds_and_near_distances_that_change_most_Å_from_0_to_-1": ["W3–W1 3.067 → 3.222", "W2–W1 3.067 → 3.019", "Se7–W1 2.510 → 2.482", "W3–Se10 2.509 → 2.483", "Se8–W1 2.510 → 2.533", "W2–Se9 2.509 → 2.527", "W3–Se11 2.510 → 2.525", "Se1–W1 2.523 → 2.509"], "shortest_distances_between_a_vacancy's_neighbours_Å": ["W–W 3.07 → 3.02 (3.28 in the perfect crystal)", "W–W 3.07 → 3.06 (3.28 in the perfect crystal)", "W–W 3.07 → 3.22 (3.28 in the perfect crystal)"], "columns": "atom | place at x = 0, in Å from the defect's middle | move to x = 1, in Å | moments at x = 0 and 1, in μB | Bader charges likewise", "nearest_atoms": ["W1 | -1.53 -0.89 -1.73 | -0.07 0.04 -0.02 | 0.00 0.42 | 1.00 0.98", "W2 | 0.00 1.77 -1.73 | -0.01 -0.05 0.03 | 0.00 -0.07 | 1.00 0.98", "W3 | 1.54 -0.89 -1.73 | 0.08 0.02 -0.03 | 0.00 0.49 | 1.00 0.98", "Se1 | -3.17 0.00 -0.04 | -0.03 0.02 0.02 | 0.00 0.01 | -0.60 -0.61", "Se2 | -1.58 -2.75 -0.04 | -0.01 0.03 -0.02 | 0.00 0.01 | -0.60 -0.63", "Se3 | 1.59 2.75 -0.03 | 0.00 -0.02 0.00 | 0.00 0.01 | -0.60 -0.63", "Se4 | -1.59 2.76 -0.03 | -0.01 -0.02 0.01 | 0.00 0.01 | -0.60 -0.62", "Se5 | 3.18 0.00 -0.03 | 0.03 0.01 0.01 | 0.00 0.02 | -0.60 -0.61", "Se6 | 1.60 -2.76 -0.03 | 0.02 0.02 -0.01 | 0.00 0.01 | -0.60 -0.63", "Se7 | -3.25 -0.02 -3.34 | -0.04 0.02 -0.02 | 0.00 0.00 | -0.57 -0.58", "Se8 | -1.64 -2.81 -3.34 | 0.00 -0.01 0.00 | 0.00 0.02 | -0.57 -0.60", "Se9 | 1.61 2.83 -3.33 | -0.01 -0.02 0.02 | 0.00 0.02 | -0.57 -0.59", "Se10 | 3.27 -0.02 -3.33 | 0.04 0.01 -0.03 | 0.00 0.01 | -0.56 -0.59", "Se11 | 1.66 -2.81 -3.33 | 0.00 -0.02 -0.01 | 0.00 0.02 | -0.56 -0.60"]}, "curves_in_HSE06": {"columns": "x | Q in u½Å | the cell's energy in eV above its own minimum, of v_Se(0) | of v_Se(-1). Brackets mark a point that the curve leaves out, as one charge's electrons are changing their state there or before it, and a dash one that wasn't obtained.", "points": ["-4.28 | -9.65 | 2.645 | –", "-3.25 | -7.35 | 1.429 | –", "-2.21 | -4.98 | 0.620 | –", "-1.10 | -2.49 | 0.148 | (0.052)", "0.00 | 0.00 | 0.000 | 0.117", "0.25 | 0.56 | 0.007 | 0.066", "0.50 | 1.13 | 0.029 | 0.029", "0.75 | 1.69 | 0.064 | 0.007", "1.00 | 2.26 | 0.112 | 0.000", "2.09 | 4.72 | 0.476 | 0.138", "3.28 | 7.42 | 1.135 | 0.595", "4.52 | 10.21 | 2.091 | 1.394", "5.84 | 13.19 | 3.396 | 2.592"]}, "host_crystal": {"primitive_cell_Å": ["3.2820 0.0000 0.0000", "-1.6410 2.8423 0.0000", "0.0000 0.0000 12.9600"], "supercell_matrix": [[0, -4, 0], [1, 0, 1], [-5, -3, 0]], "nearest_image_Å": 13.1, "means_over_directions_in_r²SCAN": {"optical_permittivity": 11.97, "static_permittivity": 12.1, "mean_longitudinal_optical_phonon_meV": 32}, "masses_of_one_band_and_valley_in_HSE06": {"electron": {"density_of_states": 0.44, "harmonic_mean": 0.44}, "hole": {"density_of_states": 0.75, "harmonic_mean": 0.74}}}, "run_times": ["HSE06 relaxation and search for lower electronic states in our DFT code, 3 runs (119 atoms): 22 to 38 s each on one H100.", "HSE06 in our DFT code: both charges' relaxations, the points of both curves, and the searches for lower electronic states (119 atoms): 142 s on one H100.", "HSE06 relaxation of the perfect supercell, and band edges in the primitive cell, in our DFT code (120 atoms): 12 s on one H100.", "HSE06 electron–phonon couplings with the band edges in our DFT code (119 atoms): 91 s on one H100.", "DD-r²SCAN in our DFT code: both charges' relaxations, the points of both curves, and the searches for lower electronic states (119 atoms): 143 s on one H100.", "DD-r²SCAN relaxation of the perfect supercell, and band edges in the primitive cell, in our DFT code (120 atoms): 13 s on one H100.", "HISS in our DFT code: both charges' relaxations, the points of both curves, and the searches for lower electronic states (119 atoms): 183 s on one H100.", "HISS relaxation of the perfect supercell, and band edges in the primitive cell, in our DFT code (120 atoms): 25 s on one H100.", "r²SCAN in our DFT code: both charges' relaxations, the points of both curves, and the searches for lower electronic states (119 atoms): 1,157 s on 32 vCPUs (AMD EPYC 9755).", "r²SCAN relaxation of the perfect supercell, and band edges in the primitive cell, in our DFT code (120 atoms): 15 s on 32 vCPUs (AMD EPYC 9755)."]}